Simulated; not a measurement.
{"formula": "K3NaPa2Se6", "space_group": "C2/m", "property": "band gap", "method": {"name": "HSE06, without phonons or spin–orbit coupling", "program": "dft", "known_error": "We have no test on such magnets, and in our tests on four magnetic dioxides of actinides HSE06 missed the measured gap by 0.3 eV on average."}, "notes": ["Whether the gap is direct is judged in the zone of the magnetic cell, which is twice as large as the crystal's primitive cell and folds its bands.", "Spin–orbit coupling, which is left out, splits a partly filled f shell, and may change this gap markedly.", "The remaining notes are on the crystal's structure and ground state.", "Few compounds of Pa have been made, so a missing competing phase is likelier than usual.", "A partly filled 5f shell has several states in r²SCAN, and a calculation can end in one that is up to 0.1 eV per atom above the lowest, with another gap and another ranking of the magnetic orders.", "r²SCAN puts the filled 5f levels of protactinium too high and the empty ones too low, so the real gap may be much wider than r²SCAN's.", "r²SCAN+rVV10 can choose the wrong magnetic order, or give one to a crystal that really has none."], "caution": "The crystal's structure or ground state is in some doubt; see the notes after the results.", "values": {"band_gap_eV": 2.1, "gap_type": "indirect, but nearly direct", "least_direct_gap_eV": 2.12, "band_gap_with_spin_orbit_eV": null}, "structure": {"cell": {"a": 19.464, "b": 4.292, "c": 9.013, "beta": 107.08}, "sites": [["K", "2a", 0, 0, 0], ["K", "4i", 0.343, 0, 0.6698], ["Na", "2c", 0, 0, 0.5], ["Pa", "4i", 0.3383, 0, 0.1777], ["Se", "4i", 0.1687, 0, 0.616], ["Se", "4i", 0.1776, 0, 0.0557], ["Se", "4i", 0.4836, 0, 0.2549]], "relaxed_in": "r²SCAN+rVV10", "starting_structure": "a calculated one from the Alexandria database"}, "ground_state": {"method": "r²SCAN+rVV10", "program": "dft", "energy_above_hull_meV_per_atom": 34, "band_gap_eV": 0.72, "band_gap_with_spin_orbit_eV": 0.56, "magnetic_order": "antiferromagnetic"}, "notes_on_the_results": {"notes": ["HSE06 with spin–orbit coupling isn't set up here for magnets. The change that the coupling makes in r²SCAN+rVV10 would leave a gap of 1.94 eV, but what it does to this partly filled shell there needn't hold in HSE06.", "The remaining notes are on the crystal's structure and ground state.", "The ground state's moments on protactinium are the spins alone, without the orbital moments that spin–orbit coupling brings. The real moments on protactinium, and their order, may be quite different, or they may vanish.", "The ground state's band edges weren't searched for again with spin–orbit coupling, so its gap with that may be too wide."]}, "run_times": {"this_property": ["HSE06 single point with band energies, 2 runs (24 atoms, 12 k-points, bands at 6 k-points, spin-polarised): 17 to 18 min each on 32 vCPUs.", "PBEsol+U single point, 2 runs (24 atoms, 6 k-points, spin-polarised): 34 s to 12 min each on 4 vCPUs (Intel Xeon).", "PBEsol+U search for the lowest filling of the orbitals (24 atoms, 6 k-points, spin-polarised, light settings): 12 min on 4 vCPUs (Intel Xeon).", "Together these used 20 vCPU-hours."]}}